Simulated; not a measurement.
{"formula": "SrAu2GaSn", "space_group": "P4/nmm", "property": "optical response and colour of a metal", "method": {"name": "r²SCAN", "program": "dft", "known_error": "In our tests on 21 metals, its reflectance near 633 nm missed the measured one by 4 percentage points in the median, but by 19 to 28 in copper, TiN and AuAl₂, and in an earlier test by 38 in VN."}, "notes": ["The spectrum is that of independent particles, without local fields or spin–orbit coupling. The free electrons' damping isn't calculated, but taken as 0.1 eV. The transitions between bands are smeared by 0.1 eV, and their lifetimes, which would smooth peaks and dips, are left out.", "A reflectance is a flat surface's at normal incidence, and the colour is that of its mirror reflection in daylight. They and ε are means over polarisations. The film is free-standing and has that mean ε, and the sunlight is AM1.5G. The sphere is far smaller than the wavelength, and a value for a range is a mean over photon energy.", "r²SCAN puts the filled d bands of Au too high, so any transitions from them begin too low, in a true metal by some tenths of an eV.", "The lowest plasmon is taken as the first energy at which ε₁ rises through zero with an ε₂ under 2, or under 5 if that zero is sharp. The strongest peak of energy loss can lie far higher. Over 8 eV ε₁ often grazes zero, so the plasmon can be many eV wide, and another zero could have counted. Its energy hasn't been tested against measurement."], "values": {"unscreened_plasma_energy_of_free_electrons_eV": 5.26, "least_unscreened_plasma_energy_over_polarisations_eV": 2.9, "polarisation_of_plasmon_and_onset": "across c", "lowest_plasmon_eV": 12.13, "interband_onset_eV": null, "reflectance_percent": {"450 nm": 51, "550 nm": 65, "633 nm": 67, "650 nm": 66}, "permittivity_at_633_nm": {"ε1": -12, "ε2": 18}, "interband_ε2": {"0.5 eV": 37, "0.75 eV": 29, "1 eV": 47, "1.25 eV": 35, "1.5 eV": 23, "2 eV": 16, "3 eV": 9.3, "5 eV": 5.8}, "plasmonic_quality_−ε1/ε2_at_633_nm": 0.65, "colour_CIELAB": {"L*": 84, "a*": -2, "b*": 11, "C*": 11}, "sunlight_absorbed_by_an_opaque_piece_percent": 33, "daylight_through_a_10_nm_film_percent": 30, "width_of_hyperbolic_range_eV": 0.0, "absorption_of_a_small_sphere_in_water_um2_per_um3": {"400 to 700 nm": 22, "700 to 1350 nm": 4.3}, "mean_interband_ε2_from_800_to_2500_nm": 35}, "structure": {"origin_choice": 2, "cell": {"a": 4.631, "c": 10.816}, "sites": [["Sr", "2c", 0.25, 0.25, 0.2364], ["Au", "2a", 0.75, 0.25, 0], ["Au", "2c", 0.25, 0.25, 0.6547], ["Ga", "2c", 0.25, 0.25, 0.8878], ["Sn", "2b", 0.75, 0.25, 0.5]], "relaxed_in": "r²SCAN", "starting_structure": "a calculated one from the Open Quantum Materials Database"}, "ground_state": {"method": "r²SCAN", "program": "dft", "energy_above_hull_meV_per_atom": 0, "magnetic_order": "none"}, "notes_on_the_results": {"notes": ["The free electrons' plasma energy is 5.26 eV (6.1 across c and 2.9 along c). The plasmon is given for light polarised across c, where the crystal conducts best. With the transitions between bands, the lowest plasmon lies at 12.13 eV, where that polarisation's ε₁ rises through zero and ε₂, with the free electrons' part, is 0.92.", "Up to 8 eV, the mean ε₂ of the transitions between bands has a local peak of 48 at 1.0 eV. For light polarised across c, the ε₂ of the transitions between bands is already over 1 at 0.3 eV, the lowest energy that is looked at, so no onset is given. A clear window, in which it stays under 1 just above the plasmon, is looked for only where the plasmon lies under 5 eV.", "The absorption of a small sphere of it in water has no strong, clear peak between 0.5 and 5 eV, but rises to 82 μm² per μm³ by 5 eV. The sphere's plasmon needs ε₁ near −3.5 and a small ε₂.", "From 0.55 eV to 1.00 eV, ε₁ is negative for one polarisation and positive for another, and that is the widest of several such stretches. But to count as hyperbolic it has to be larger in size than ε₂ in both, and no such range is 0.05 eV wide. Within that stretch it comes nearest at 0.80 eV, where ε is −34 + 30i across c and 23 + 48i along c."]}, "run_times": {"this_property": ["r²SCAN single point with independent-particle optics (10 atoms, 256 k-points, 128-point k-mesh for the optics, 154 bands, k·p interpolation between the k-points): 2.0 min on 4 vCPUs (AMD EPYC)."]}}